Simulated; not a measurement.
{"formula": "Cu3ZnF8", "space_group": "Cm", "property": "orbital make-up of the electronic states", "method": {"name": "r²SCAN+U (U = 3 eV on Cu), with Löwdin's projections of the states", "program": "our DFT code", "known_error": "In our tests on eleven compounds of Cr to Ni, VASP's U, which acts on other orbitals than our DFT code's, gave the d states 1 to 9 points more of the valence edge, in one made the lowest empty state another band's, and moved the d states' centre up by up to 0.4 eV and the anion's p down by up to 0.6 in the five where those were compared, while another choice of orbitals often changes a share by 10 to 60% of itself."}, "notes": ["Our DFT code projects the states on free atoms' orbitals, made orthogonal by Löwdin's method, and our own script averages over energy, so counts and shares are approximate.", "A shell's centre is the mean energy of the middle 80% of its filled states, over all its element's atoms, and its marks are the means around their 10% and 90% points. Its count includes its share of the bonds, so a formally empty shell has one too.", "What a shell has below the lowest energy that is counted, as in the 2s bands of N, O and F, is left out, so its count can be short.", "In our tests against measurement (in arXiv:1505.05245 and arXiv:2007.11150), r²SCAN put the d states of Zn and Cd 1.6 to 3.2 eV too high.", "Energies are from the valence-band top, and states are counted down to −12 eV, or −17 for Zn 3d. A shell may have gaps between its marks, so its centre is a mean and needn't be a level. Weight in a distant band can pull a mark far out, and the centre too.", "The U lowers the filled states of the shell that it acts on and raises the empty ones, so these figures depend on its size.", "The shares of the highest filled and the lowest empty state are means over any states that are degenerate with them. Those within 0.3 eV can differ, since a flatter band nearby can outweigh that state.", "The rest of the states lies in shells that aren't named, such as most elements' outer s, or in no orbital, as between the atoms. Most metals' empty p shells aren't projected on, so their neighbours' counts and shares take in part of that weight.", "The remaining notes are on the crystal's structure and ground state.", "In our tests on five chlorides and bromides, the gap in r²SCAN with a U was up to 1.5 eV too narrow. We have tested no fluoride, whose gap may be several eV too narrow.", "r²SCAN+U can choose the wrong magnetic order, or give one to a crystal that really has none."], "caution": "The crystal's structure or ground state is in some doubt; see the notes after the results.", "structure": {"cell": {"a": 13.474, "b": 3.833, "c": 6.598, "beta": 110.52}, "sites": [["Cu", "2a", 0, 0, 0], ["Cu", "2a", 0.0967, 0, 0.5875], ["Cu", "2a", 0.2994, 0, 0.0049], ["Zn", "2a", 0.3915, 0, 0.5945], ["F", "2a", 0.0762, 0, 0.2961], ["F", "2a", 0.1303, 0, 0.8865], ["F", "2a", 0.267, 0, 0.6942], ["F", "2a", 0.3135, 0, 0.2947], ["F", "2a", 0.4766, 0, 0.9662], ["F", "2a", 0.5401, 0, 0.5699], ["F", "2a", 0.8345, 0, 0.0159], ["F", "2a", 0.9229, 0, 0.681]], "relaxed_in": "r²SCAN+U (U = 3 eV on Cu)", "starting_structure": "a calculated one from the Alexandria database"}, "values": {"filled_shells": {"Cu 3d": {"electrons_per_atom": 9.1, "centre_eV": -2.91, "lower_mark_eV": -5.3, "upper_mark_eV": -1.0}, "Zn 3d": {"electrons_per_atom": 10.0, "centre_eV": -3.56, "lower_mark_eV": -5.4, "upper_mark_eV": -1.5}, "F 2p": {"electrons_per_atom": 5.7, "centre_eV": -3.15, "lower_mark_eV": -5.6, "upper_mark_eV": -1.2}}, "shares_within_0.3_eV_of_the_valence_band_top_percent": {"Cu 3d": 54, "F 2p": 44, "Zn 3d": 1, "the rest": 2}, "shares_within_0.3_eV_of_the_conduction_band_bottom_percent": {"Cu 3d": 79, "F 2p": 17, "the rest": 5}, "shares_of_the_highest_filled_state_percent": {"Cu 3d": 53, "F 2p": 45, "the rest": 1}, "shares_of_the_lowest_empty_state_percent": {"Cu 3d": 80, "F 2p": 15, "the rest": 5}}, "ground_state": {"method": "r²SCAN+U", "program": "our DFT code", "energy_above_hull_meV_per_atom": 77, "magnetic_order": "antiferromagnetic"}, "notes_on_the_results": {"notes": ["The remaining notes are on the crystal's structure and ground state.", "The electrons with a U may settle in several states, and this is the lowest that a search found in this cell."]}, "run_times": {"this_property": ["Our DFT code, r²SCAN+U single point with density of states (24 atoms, 4×4×4 k-mesh, 9×9×9 k-mesh for the density of states, spin-polarised): 6.2 min on 16 vCPUs (AMD EPYC)."]}}